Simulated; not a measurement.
{"formula": "SrInMoF6", "space_group": "P-31c", "property": "orbital make-up of the electronic states", "method": {"name": "r²SCAN+U (U = 2.7 eV on Mo), with Löwdin's projections of the states", "program": "our DFT code", "known_error": "In our tests on eleven compounds of Cr to Ni, VASP's U, which acts on other orbitals than our DFT code's, gave the d states 1 to 9 points more of the valence edge, in one made the lowest empty state another band's, and moved the d states' centre up by up to 0.4 eV and the anion's p down by up to 0.6 in the five where those were compared, while another choice of orbitals often changes a share by 10 to 60% of itself."}, "notes": ["Our DFT code projects the states on free atoms' orbitals, made orthogonal by Löwdin's method, and our own script averages over energy, so counts and shares are approximate.", "A shell's centre is the mean energy of the middle 80% of its filled states, over all its element's atoms, and its marks are the means around their 10% and 90% points. Its count includes its share of the bonds, so a formally empty shell has one too.", "What a shell has below the lowest energy that is counted, as in the 2s bands of N, O and F, is left out, so its count can be short.", "Energies are from the valence-band top, and states are counted down to −12 eV, or −17 for In 5s. A shell may have gaps between its marks, so its centre is a mean and needn't be a level. Weight in a distant band can pull a mark far out, and the centre too.", "The U lowers the filled states of the shell that it acts on and raises the empty ones, so these figures depend on its size.", "The shares of the highest filled and the lowest empty state are means over any states that are degenerate with them. Those within 0.3 eV can differ, since a flatter band nearby can outweigh that state.", "The rest of the states lies in shells that aren't named, such as most elements' outer s, or in no orbital, as between the atoms. Most metals' empty p shells aren't projected on, so their neighbours' counts and shares take in part of that weight.", "The empty d shell of Sr is projected on for the shares, and not for the counts.", "The d shell of Sr is wide enough to take in part of the neighbours' states, so its weight in the filled states can be too high.", "These states are calculated without spin–orbit coupling, which would split In 5p.", "The remaining notes are on the crystal's structure and ground state.", "The gap in r²SCAN+U may be too narrow, but a U on Mo or W can also open a gap in a crystal that is really a metal.", "r²SCAN+U can choose the wrong magnetic order, or give one to a crystal that really has none."], "caution": "The crystal's structure or ground state is in some doubt; see the notes after the results.", "values": {"filled_shells": {"In 5s": {"electrons_per_atom": 1.9, "centre_eV": -1.5, "lower_mark_eV": -5.7, "upper_mark_eV": -0.4}, "In 5p": {"electrons_per_atom": 0.4, "centre_eV": -4.91, "lower_mark_eV": -5.9, "upper_mark_eV": -2.6}, "Mo 4d": {"electrons_per_atom": 3.9, "centre_eV": -2.83, "lower_mark_eV": -6.0, "upper_mark_eV": -0.5}, "F 2p": {"electrons_per_atom": 5.7, "centre_eV": -4.63, "lower_mark_eV": -5.8, "upper_mark_eV": -3.6}}, "shares_within_0.3_eV_of_the_valence_band_top_percent": {"Mo 4d": 38, "F 2p": 31, "In 5s": 27, "Sr 4d": 1, "the rest": 3}, "shares_within_0.3_eV_of_the_conduction_band_bottom_percent": {"In 5p": 70, "F 2p": 6, "Mo 4d": 4, "Sr 4d": 4, "In 5s": 1, "the rest": 16}, "shares_of_the_highest_filled_state_percent": {"Mo 4d": 35, "F 2p": 33, "In 5s": 30, "the rest": 1}, "shares_of_the_lowest_empty_state_percent": {"In 5p": 70, "F 2p": 6, "Sr 4d": 4, "the rest": 19}, "other_spins_edge_below_the_valence_band_top_eV": 0.47, "other_spins_edge_above_the_conduction_band_bottom_eV": 0.05, "top_and_bottom_have_opposite_spins": false}, "structure": {"cell": {"a": 6.246, "c": 9.881}, "sites": [["Sr", "2c", "1/3", "2/3", 0.25], ["In", "2b", 0, 0, 0], ["Mo", "2d", "2/3", "1/3", 0.25], ["F", "12i", 0.0427, 0.3918, 0.6403]], "relaxed_in": "r²SCAN+U (U = 2.7 eV on Mo)", "starting_structure": "a calculated one from the Alexandria database"}, "ground_state": {"method": "r²SCAN+U", "program": "our DFT code", "energy_above_hull_meV_per_atom": 120, "magnetic_order": "ferromagnetic", "kind_of_order_is_decided_in_this_method": false}, "notes_on_the_results": {"notes": ["The remaining notes are on the crystal's structure and ground state.", "The lowest calculated mixture of competing phases rests on the fitted energy of Mo, with which that metal's compounds are usually off by 0.1 eV for each of its atoms, and seldom by over 0.3. Alloys and other metal-rich compounds of Mo are left out in r²SCAN+U, and one of them might lower the mixture.", "The magnetic order is undecided, since the lowest states are too close to rank with confidence.", "The gap depends on the order: in r²SCAN+U and on the same k-points, another state, with opposed spins and no net moment, has a gap that is 0.20 eV wider."]}, "run_times": {"this_property": ["Our DFT code, r²SCAN+U single point with density of states, 2 runs (18 atoms, 75 k-points, 600-point k-mesh for the density of states, spin-polarised): 31 s each on 16 vCPUs (AMD EPYC).", "Of these, the runs added for the analysis of the shells (methods run: r²SCAN+U) used 8.3 vCPU-minutes.", "Of these, the runs added for the analysis of the band edges (methods run: r²SCAN+U) used 8.3 vCPU-minutes.", "A calculation may also rest on runs that weren't added for it."]}}